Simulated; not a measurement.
{"formula": "Ti3CrIr2", "space_group": "Cmmm", "property": "optical response and colour of a metal", "method": {"name": "r²SCAN", "program": "dft", "known_error": "In our tests on 21 metals, its reflectance near 633 nm missed the measured one by 4 percentage points in the median, but by 19 to 28 in copper, TiN and AuAl₂, and in an earlier test by 38 in VN."}, "notes": ["The spectrum is that of independent particles, without local fields or spin–orbit coupling. The free electrons' damping isn't calculated, but taken as 0.1 eV. The transitions between bands are smeared by 0.1 eV, and their lifetimes, which would smooth peaks and dips, are left out.", "A reflectance is a flat surface's at normal incidence, and the colour is that of its mirror reflection in daylight. They and ε are means over polarisations. The film is free-standing and has that mean ε, and the sunlight is AM1.5G. The sphere is far smaller than the wavelength, and a value for a range is a mean over photon energy.", "The lowest plasmon is taken as the first energy at which ε₁ rises through zero with an ε₂ under 2, or under 5 if that zero is sharp. The strongest peak of energy loss can lie far higher. Over 8 eV ε₁ often grazes zero, so the plasmon can be many eV wide, and another zero could have counted. Its energy hasn't been tested against measurement."], "values": {"unscreened_plasma_energy_of_free_electrons_eV": 3.01, "least_unscreened_plasma_energy_over_polarisations_eV": 2.79, "polarisation_of_plasmon_and_onset": "along a", "lowest_plasmon_eV": 12.46, "interband_onset_eV": null, "reflectance_percent": {"450 nm": 56, "550 nm": 63, "633 nm": 62, "650 nm": 62}, "permittivity_at_633_nm": {"ε1": 8.1, "ε2": 41}, "interband_ε2": {"0.5 eV": 41, "0.75 eV": 31, "1 eV": 30, "1.25 eV": 35, "1.5 eV": 42, "2 eV": 40, "3 eV": 19, "5 eV": 14}, "colour_CIELAB": {"L*": 83, "a*": -2, "b*": 5, "C*": 6}, "sunlight_absorbed_by_an_opaque_piece_percent": 40, "daylight_through_a_10_nm_film_percent": 11, "width_of_hyperbolic_range_eV": 0.0, "absorption_of_a_small_sphere_in_water_um2_per_um3": {"400 to 700 nm": 9.6, "700 to 1350 nm": 2.5}, "mean_interband_ε2_from_800_to_2500_nm": 34}, "structure": {"cell": {"a": 4.371, "b": 12.94, "c": 3.044}, "sites": [["Ti", "2a", 0, 0, 0], ["Ti", "4i", 0, 0.3417, 0], ["Cr", "2c", 0.5, 0, 0.5], ["Ir", "4j", 0, 0.1674, 0.5]], "relaxed_in": "r²SCAN", "starting_structure": "a guess, made by putting other elements into another crystal's structure, and relaxing or resizing it with learned potentials"}, "ground_state": {"method": "r²SCAN", "program": "dft", "energy_above_hull_meV_per_atom": 0, "magnetic_order": "none"}, "notes_on_the_results": {"notes": ["The free electrons' plasma energy is 3.01 eV (3.2 along a, 2.8 along b and 3.1 along c). The plasmon is given for light polarised along a, where the crystal conducts best. That polarisation's ε₁ first rises through zero at 0.54 eV, but with an ε₂ of 29 that is too damped to count as a plasmon. The lowest zero that is sharp, or has little loss, is the plasmon at 12.46 eV.", "Up to 8 eV, the mean ε₂ of the transitions between bands has local peaks of 43 at 1.6 eV and 23 at 3.9 eV. For light polarised along a, the ε₂ of the transitions between bands is already over 1 at 0.3 eV, the lowest energy that is looked at, so no onset is given. A clear window, in which it stays under 1 just above the plasmon, is looked for only where the plasmon lies under 5 eV.", "At 633 nm, depending on the polarisation, it reflects 60% along a, 62% along b and 64% along c, a contrast of 4 points.", "The absorption of a small sphere of it in water has no strong, clear peak between 0.5 and 5 eV, but rises to 36 μm² per μm³ by 5 eV. The sphere's plasmon needs ε₁ near −3.5 and a small ε₂.", "From 2.76 eV to 3.14 eV, ε₁ is negative for one polarisation and positive for another, and that is the widest of several such stretches. But to count as hyperbolic it has to be larger in size than ε₂ in both, and no such range is 0.05 eV wide. Within that stretch it comes nearest at 2.91 eV, where ε is 1.6 + 19i along a, −1.8 + 21i along b and −0.71 + 20i along c."]}, "run_times": {"this_property": ["r²SCAN single point with independent-particle optics (6 atoms, 672 k-points, 58 empty bands): 22 min on 4 vCPUs (AMD EPYC)."]}}